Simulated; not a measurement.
{"material": "amorphous Si₂₅Ge₂₂Sb₂₂Te₃₁", "family": "selector and phase-change alloys", "design": {"base": "Sb", "second": "Te", "second_percent": 31, "third": "Ge", "third_percent": 22, "fourth": "Si", "fourth_percent": 25}, "nominal_atomic_percent": {"Ge": 22.0, "Sb": 22.0, "Si": 25.0, "Te": 31.0}, "method": "One cell of this glass, which learned potentials quenched from the melt and DFT then relaxed. One cell's values scatter about the glass's. The melts were cooled under a load, which was chosen to bring six trial glasses near their measured densities. So fast a quench leaves more disorder than a real glass has, and the composition may really crystallise or unmix. VASP then calculated the cells in r²SCAN+rVV10 at one k-point, without spin. A cell counts as relaxed if no force is over 0.15 eV/Å. A learned potential proposes how the ions follow a strain or a field, and directions in which it slides are pinned. That can leave one cell's modulus a fifth too high. The moduli are Voigt's averages, an upper bound. Neighbours are counted within 0.4 Å of the sum of their covalent radii but not across four-membered rings, and their means are over the atoms. The mean bond length averages each kind of bond's median. The formation energy is from the elements' crystals and molecules, whose runs had their own cutoff and k-meshes, with no correction. The electrons' responses are plain r²SCAN's. The spectrum is of independent electrons on a finer mesh, with the empty bands raised by HSE06's shift. Tauc's line is fitted where α is 100,000 to 400,000 per cm. The index is at 1550 nm, from that spectrum alone. The index leaves out the defects' absorption, below the Tauc gap or under 0.25 eV in r²SCAN. A nearly gapless cell's index can be a fifth from the others'.", "check_against_measurements": {"summary": "Against measurements on chalcogenide films and glasses, this method's mean error, and its root-mean-square error in a change, were: density 3% low and 4% (32 cases, and 1 with no value); Young's modulus 14% low and 20% (32 cases); index 7% high and 11% (18 cases); dielectric constant κ 4% high and 24% (8 cases, and 2 with no value); Tauc gap 22% low and 29% (27 cases). Over amorphous materials of all sorts, they were 1% high and 2% for 50 bond lengths, and 1% high and 13% for 53 coordination numbers. Between like materials the Tauc gap did no better than predicting no change. There were too few cases to judge dielectric constant κ. No formation energy or thermal conductivity was compared.", "properties": {"density": {"bar": "met", "least_change_taken_as_resolved": "10%"}, "Young's modulus": {"bar": "missed, with an error in a change of 20%, against a bar of 13% and 44% for predicting no change", "least_change_taken_as_resolved": "22%"}, "refractive index": {"bar": "missed, with an error in a change of 11%, against a bar of 3.5% and 22% for predicting no change", "least_change_taken_as_resolved": "13%"}, "mean bond length": {"bar": "missed, with an error in a change of 2.7% among films, against a bar of 2% and 22% for predicting no change", "least_change_taken_as_resolved": "4%"}, "mean coordination number": {"bar": "missed, with an error in a change of 13% (15% among films), against a bar of 10% and 69% for predicting no change", "least_change_taken_as_resolved": "17%"}}, "failed": {"Tauc gap, between like materials": "an error in a change of 29%, against a bar of 9% and 24% for predicting no change"}}, "atoms_in_the_cell": {"Ge": 22, "Sb": 22, "Si": 25, "Te": 31}, "density_g_per_cm3": 4.942, "youngs_modulus_gpa": 37.776, "mean_coordination": 3.2, "mean_bond_length_angstrom": 2.61, "formation_energy_ev_per_atom": 0.102, "bulk_modulus_gpa": 25.976, "shear_modulus_gpa": 15.019, "failures": [], "structure_from_the_learned_potential": {"cubic_cell_side_angstrom": 14.346, "positions_angstrom": {"Ge": [[12.312, 7.381, 7.938], [4.885, 0.954, 11.742], [4.315, 7.449, 11.413], [5.567, 12.41, 7.808], [0.532, 6.765, 2.938], [8.176, 13.318, 12.273], [7.02, 3.913, 7.299], [12.472, 13.468, 2.472], [5.897, 9.332, 6.126], [13.811, 10.376, 5.712], [12.73, 10.045, 3.511], [6.349, 6.891, 10.202], [5.112, 3.999, 1.511], [11.102, 2.047, 0.089], [2.66, 2.655, 8.575], [1.529, 9.104, 6.439], [6.921, 0.89, 13.135], [10.28, 12.826, 13.406], [9.467, 9.865, 1.058], [3.188, 2.824, 12.047], [6.423, 8.758, 8.562], [3.569, 10.158, 5.47]], "Sb": [[10.351, 11.215, 3.286], [9.656, 9.154, 5.211], [10.936, 2.547, 8.078], [3.336, 13.185, 12.344], [6.739, 1.341, 6.651], [12.259, 1.084, 4.345], [5.158, 4.823, 5.556], [1.936, 6.772, 10.386], [4.533, 10.453, 9.416], [5.882, 0.35, 9.261], [14.329, 11.717, 9.921], [1.857, 9.365, 9.126], [0.302, 4.173, 13.585], [9.535, 2.279, 4.231], [0.995, 1.098, 11.518], [8.668, 14.004, 9.752], [7.764, 11.284, 6.221], [6.179, 4.222, 9.812], [10.167, 14.224, 1.321], [2.188, 13.587, 9.673], [0.618, 0.723, 5.344], [10.819, 10.224, 13.107]], "Si": [[6.219, 12.236, 1.86], [6.367, 4.859, 14.013], [8.489, 3.864, 11.041], [7.018, 11.235, 12.64], [7.799, 3.196, 13.196], [11.359, 1.891, 12.05], [5.033, 7.981, 2.533], [11.859, 13.999, 12.117], [9.347, 1.126, 6.598], [13.324, 2.644, 0.871], [9.727, 2.044, 10.335], [7.193, 10.571, 0.548], [8.583, 9.717, 11.762], [13.445, 2.895, 11.622], [4.764, 11.026, 11.98], [13.992, 13.778, 12.958], [4.187, 9.073, 13.185], [8.078, 7.413, 11.835], [12.012, 6.213, 11.4], [9.367, 4.423, 7.231], [5.879, 8.62, 0.434], [3.498, 9.67, 3.075], [9.696, 5.92, 10.97], [1.517, 8.857, 2.068], [7.397, 6.982, 14.055]], "Te": [[1.507, 6.724, 5.467], [13.559, 3.49, 3.172], [14.175, 12.724, 6.764], [7.44, 12.917, 3.951], [0.115, 0.33, 0.986], [0.225, 11.367, 12.754], [11.653, 9.933, 7.218], [3.614, 5.875, 2.522], [9.305, 3.77, 0.782], [9.363, 7.244, 1.287], [6.341, 0.355, 1.275], [3.751, 12.725, 5.925], [3.737, 11.861, 1.809], [3.134, 5.34, 8.341], [12.573, 8.448, 10.415], [12.574, 6.103, 13.83], [3.305, 2.365, 0.438], [1.882, 8.352, 13.927], [9.612, 6.662, 8.456], [0.161, 11.001, 1.946], [11.94, 13.377, 9.721], [8.563, 10.242, 9.249], [12.368, 7.528, 3.413], [0.147, 2.258, 7.6], [6.866, 7.682, 4.301], [10.134, 4.931, 4.905], [10.591, 13.384, 6.085], [3.643, 2.453, 6.083], [4.134, 5.376, 12.969], [13.278, 4.65, 9.825], [6.366, 3.064, 3.649]]}}, "structure_relaxed_by_dft": {"cubic_cell_side_angstrom": 14.425, "positions_angstrom": {"Ge": [[12.354, 7.31, 7.979], [4.831, 1.004, 11.895], [4.31, 7.472, 11.507], [5.675, 12.553, 8.001], [0.652, 6.85, 2.922], [8.16, 13.427, 12.341], [7.071, 3.976, 7.327], [12.468, 13.561, 2.478], [6.04, 9.44, 6.17], [13.955, 10.3, 5.7], [12.833, 9.991, 3.493], [6.341, 6.959, 10.248], [5.181, 4.089, 1.579], [11.14, 2.041, 0.045], [2.948, 2.629, 8.426], [1.596, 9.062, 6.486], [6.911, 0.941, 13.202], [10.261, 12.882, 13.48], [9.497, 9.9, 1.093], [3.127, 2.908, 12.288], [6.483, 8.871, 8.639], [3.663, 10.15, 5.558]], "Sb": [[10.478, 11.247, 3.309], [9.742, 9.294, 5.329], [10.983, 2.476, 8.106], [3.33, 13.242, 12.451], [6.679, 1.408, 6.657], [12.423, 1.1, 4.361], [5.259, 5.018, 5.563], [1.941, 6.82, 10.463], [4.588, 10.576, 9.541], [5.748, 0.534, 9.33], [14.337, 11.694, 9.974], [1.911, 9.451, 9.214], [0.244, 4.174, 13.557], [9.718, 2.304, 4.253], [0.988, 1.054, 11.634], [8.599, 14.131, 9.81], [7.85, 11.494, 6.24], [6.171, 4.27, 9.842], [10.164, 14.326, 1.299], [2.122, 13.63, 9.764], [0.743, 0.541, 5.328], [10.81, 10.279, 13.192]], "Si": [[6.328, 12.338, 1.872], [6.408, 4.909, 14.107], [8.5, 3.887, 11.054], [7.037, 11.317, 12.723], [7.823, 3.256, 13.235], [11.365, 1.815, 12.091], [5.152, 8.074, 2.567], [11.848, 13.991, 12.162], [9.329, 1.143, 6.567], [13.372, 2.626, 0.806], [9.741, 2.041, 10.376], [7.238, 10.638, 0.562], [8.585, 9.769, 11.827], [13.446, 2.821, 11.644], [4.776, 11.089, 12.116], [13.988, 13.792, 12.985], [4.195, 9.114, 13.292], [8.084, 7.467, 11.887], [12.02, 6.159, 11.415], [9.442, 4.41, 7.296], [5.923, 8.677, 0.432], [3.613, 9.754, 3.143], [9.697, 5.948, 11.001], [1.599, 8.998, 2.172], [7.431, 7.021, 14.111]], "Te": [[1.397, 6.679, 5.503], [13.644, 3.489, 3.113], [14.194, 12.701, 6.718], [7.499, 13.12, 3.946], [0.072, 0.301, 0.927], [0.194, 11.372, 12.818], [11.809, 9.93, 7.26], [3.684, 5.988, 2.575], [9.35, 3.774, 0.746], [9.398, 7.267, 1.261], [6.18, 0.364, 1.229], [3.8, 12.712, 6.09], [3.847, 11.96, 1.921], [3.098, 5.395, 8.386], [12.604, 8.405, 10.444], [12.556, 6.052, 13.862], [3.239, 2.51, 0.617], [1.908, 8.394, 14.101], [9.618, 6.673, 8.48], [0.261, 11.163, 2.103], [11.82, 13.306, 9.771], [8.713, 10.243, 9.313], [12.504, 7.487, 3.177], [0.397, 1.846, 7.746], [7.012, 7.784, 4.298], [10.31, 4.957, 5.012], [10.701, 13.498, 6.087], [3.538, 2.763, 5.804], [4.162, 5.449, 13.136], [13.256, 4.56, 9.822], [6.664, 3.422, 3.64]]}}, "run_times": ["melt and quench on a learned NEP in LAMMPS, and an anneal on PET-MAD-S 1.6, 6 runs (100 atoms): 1,041 to 1,417 s each on 4 vCPUs (AMD EPYC).", "r²SCAN+rVV10 relaxation in VASP, 6 runs (100 atoms): 359 to 898 s each on 16 vCPUs (AMD EPYC, Intel Xeon).", "r²SCAN response to a field in VASP, 3 runs (100 atoms): 1,394 to 3,798 s each on 16 vCPUs (AMD EPYC, Intel Xeon).", "r²SCAN+rVV10 force constants in VASP, 3 runs (100 atoms): 396 to 536 s each on 16 vCPUs (AMD EPYC, Intel Xeon).", "r²SCAN+rVV10 elastic constants in VASP, 6 runs (100 atoms): 642 to 1,147 s each on 16 vCPUs (AMD EPYC, Intel Xeon).", "HSE06 levels in VASP, 4 runs (100 atoms): 134 to 180 s each on 16 vCPUs (AMD EPYC, Intel Xeon).", "r²SCAN optical spectrum in VASP, 4 runs (100 atoms): 321 to 669 s each on 16 vCPUs (AMD EPYC, Intel Xeon).", "r²SCAN response to a field in VASP, with no result: 85 s on 16 vCPUs (Intel Xeon)."]}